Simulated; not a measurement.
{"formula": "Ti3Ni2Pd2As4", "space_group": "Pm", "property": "band gap", "method": {"name": "HSE06, without phonons or spin–orbit coupling", "program": "dft", "known_error": "In our tests HSE06 closed several narrow gaps, of up to 0.3 eV, and an optical one of 0.75 eV. A zero can also be false where the real crystal has a lower symmetry."}, "values": {"band_gap_eV": 0.0}, "structure": {"cell": {"a": 6.33, "b": 3.744, "c": 7.242, "beta": 90.25}, "sites": [["Ti", "1a", 0, 0, 0], ["Ti", "1a", 0.4917, 0, 0.8739], ["Ti", "1b", 0.5672, 0.5, 0.4879], ["Ni", "1a", 0.4095, 0, 0.2352], ["Ni", "1b", 0.6498, 0.5, 0.1241], ["Pd", "1a", 0.8885, 0, 0.611], ["Pd", "1b", 0.1872, 0.5, 0.746], ["As", "1a", 0.2932, 0, 0.5404], ["As", "1a", 0.7879, 0, 0.2867], ["As", "1b", 0.2711, 0.5, 0.087], ["As", "1b", 0.7713, 0.5, 0.8196]], "relaxed_in": "r²SCAN", "starting_structure": "a calculated one from the Open Quantum Materials Database"}, "ground_state": {"method": "r²SCAN", "program": "dft", "energy_above_hull_meV_per_atom": 0, "band_gap_eV": 0.0, "magnetic_order": "none"}, "notes_on_the_results": {"notes": ["The valence and conduction bands overlap, by at least 0.35 eV."]}, "run_times": {"this_property": ["HSE06 single point with band energies (11 atoms, 105 k-points, bands at 14 k-points): 55 s on 16 vCPUs (AMD EPYC)."]}}